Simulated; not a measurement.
{"formula": "Tm3Pt4", "space_group": "R-3", "property": "electric field gradients and quadrupole couplings", "method": {"name": "r²SCAN", "program": "our DFT code", "known_error": "These runs use's own PAW data, which differ from the ground state's."}, "notes": ["The gradients are for atoms at rest. Vzz is the tensor's principal value of largest size. A site's number counts its element's sites in the structure's order.", "Spin–orbit coupling is left out, which can move the gradients at and beside Pt. In our tests it moved some heavy elements' by next to nothing, and Bi's in Bi₂Se₃ by over half.", "In our tests on five metals of lanthanides with 4f in the core, each relaxed in both codes, our DFT code's and VASP's gradients at atoms other than the lanthanide and Pt differed by up to a quarter, and small ones and their asymmetries by more.", "The remaining notes are on the crystal's structure and ground state.", "Tm is calculated as trivalent, with its 4f electrons held in the core, so their moment and levels are left out. Its PAW file is pslibrary's, regenerated with an added f projector that was set by agreement with VASP.", "The ground state's values with spin–orbit coupling are our DFT code's without it, plus the changes that VASP finds in r²SCAN, since our DFT code can't add it with our PAW files that hold 4f electrons in the core."], "structure": {"cell": {"a": 12.943, "c": 5.647}, "sites": [["Tm", "18f", 0.0416, 0.2103, 0.237], ["Pt", "3a", 0, 0, 0], ["Pt", "3b", 0, 0, 0.5], ["Pt", "18f", 0.052, 0.2703, 0.7198]], "relaxed_in": "r²SCAN", "starting_structure": "a calculated one from the Materials Project"}, "values": {"sites": {"Tm": {"Vzz_1e21_V_per_m2": null}, "Pt1": {"Vzz_1e21_V_per_m2": -38.0, "asymmetry": 0.0, "Vzz_axis": "along c (towards a neighbouring Pt)"}, "Pt2": {"Vzz_1e21_V_per_m2": -34.1, "asymmetry": 0.0, "Vzz_axis": "along c (towards a neighbouring Pt)"}, "Pt3": {"Vzz_1e21_V_per_m2": 12.7, "asymmetry": 0.69, "Vzz_axis": "towards a neighbouring Tm"}}}, "ground_state": {"method": "r²SCAN", "program": "our DFT code", "energy_above_hull_meV_per_atom": 0, "magnetic_order_without_4f_moments": "none"}, "notes_on_the_results": {"notes": ["In 10²¹ V/m², Vzz comes out as −7.06 (asymmetry 0.70) at Tm. That isn't given as a value, since the 4f electrons are frozen as a round shell, which leaves out their own gradient.", "By Löwdin's projections in our DFT code, Pt1's d orbitals hold 9.02 electrons, and dxy + dx²−y² − (dxz + dyz)/2 − dz² is +0.05, with z along the axis of Vzz; Pt2's d orbitals hold 9.06 electrons, and dxy + dx²−y² − (dxz + dyz)/2 − dz² is +0.08, with z along the axis of Vzz; Pt3's d orbitals hold 9.08 electrons, and dxy + dx²−y² − (dxz + dyz)/2 − dz² is 0.00, with z along the axis of Vzz. These counts move charge from anions to cations, so they compare only between sites with like neighbours, and to about 0.03 electron. A positive imbalance makes Vzz more positive, but uneven p orbitals, which aren't counted, often outweigh it.", "The gradient at Pt1, Pt2 and Pt3 is what is left of large parts that cancel.", "We haven't compared a gradient at Pt1, Pt2 and Pt3 with measurement, so the known error doesn't cover it."]}, "run_times": {"this_property": ["Our DFT code, r²SCAN single point with electric field gradients (14 atoms, 864 k-points): 24 s on 16 vCPUs (AMD EPYC).", "Our DFT code, r²SCAN single point with electric field gradients on a coarser k-mesh as a check (14 atoms, 320 k-points): 65 s on 4 vCPUs (Intel Xeon).", "Our DFT code, r²SCAN single point (14 atoms, 320 k-points): 18 s on 16 vCPUs (AMD EPYC).", "Together these used 16 vCPU-minutes."]}}